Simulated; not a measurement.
{"formula": "ErBiCl6", "space_group": "C2", "property": "relaxed structure and formation energy", "method": {"name": "r²SCAN+rVV10", "program": "Our DFT code, and our DFT code for spin–orbit coupling", "known_error": "On layered crystals in our tests, it missed measured formation enthalpies by 0.08 eV per atom and volumes by 1.9% on average. Its competing phases and elements may have used any of our builds. Put on one zero, their energies agreed within 0.13 meV per atom in nine of ten, but about one magnetic run in fifty ended in another state."}, "notes": ["The values with spin–orbit coupling rest on a further run, with no atom moved. All the others leave it out. In our tests on four compounds of Pb, formation energies lay 0.12 eV per atom below measured enthalpies on average without the coupling, and 0.03 below with it.", "The hull is built from a list of measured and predicted phases of these elements, in the same method. Most of those were relaxed by a learned potential and then loosely by DFT, which in a few left the potential's cell as it was.", "A label such as Cl1 counts that element's sites, in the structure's order.", "Through its 6 Cl, Er shares edges with 3 Bi. Through its 6 Cl, Bi shares edges with 3 Er.", "Our list of phases has no other structure of this formula, so none was compared.", "Er is calculated as trivalent, with its 4f electrons held in the core, so their moment and levels are left out. Its PAW file is pslibrary's, regenerated with an added f projector that was set by agreement with VASP.", "Without spin–orbit coupling, the gap in r²SCAN+rVV10 of a compound of Pb, Bi or Po can be far wider than the real one, as it is in PbTe and Bi₂Te₃.", "With spin–orbit coupling a gap in r²SCAN+rVV10 is usually too narrow, so it needn't be nearer the real one than the gap without."], "structure": {"cell": {"a": 6.86, "b": 11.86, "c": 6.317, "beta": 111.05}, "sites": [["Er", "2a", 0, 0, 0], ["Bi", "2a", 0, 0.6677, 0], ["Cl", "4c", 0.2272, 0.8398, 0.2553], ["Cl", "4c", 0.2347, 0.0058, 0.7534], ["Cl", "4c", 0.2493, 0.155, 0.2495]], "relaxed_in": "r²SCAN+rVV10", "before_relaxation": {"source": "a calculated one from the Open Quantum Materials Database", "space_group": "C2", "cell": {"a": 6.887, "b": 11.937, "c": 6.549, "beta": 110.54}, "sites": [["Er", "2a", 0, 0, 0], ["Bi", "2a", 0, 0.6677, 0], ["Cl", "4c", 0.229, 0.8399, 0.2432], ["Cl", "4c", 0.235, 0.0064, 0.7592], ["Cl", "4c", 0.2471, 0.1547, 0.2419]]}}, "values": {"formation_energy_eV_per_atom": -1.943, "energy_above_hull_meV_per_atom": 18, "band_gap_eV": 4.46, "gap_is_direct": false, "least_direct_gap_eV": 4.5, "density_g_per_cm3": 4.08, "volume_Å3_per_atom": 29.98, "magnetic_order_without_4f_moments": "none", "formation_energy_with_spin_orbit_eV_per_atom": -1.887, "band_gap_with_spin_orbit_eV": 3.31, "least_direct_gap_with_spin_orbit_eV": 3.38, "dimensions_of_bonding": 2, "is_polar": true, "nearest_neighbours_Å": {"Er–Cl": 2.61, "Bi–Cl": 2.72}, "neighbours": {"Er": "6 Cl (4 at 2.61 and 2 at 2.62 Å) [ErCl₆ octahedron]", "Bi": "6 Cl at 2.72 Å [BiCl₆ octahedron, angles 82 to 94°]", "Cl1": "1 Er at 2.61 Å and 1 Bi at 2.72 Å", "Cl2": "1 Er at 2.61 Å and 1 Bi at 2.72 Å", "Cl3": "1 Er at 2.62 Å and 1 Bi at 2.72 Å"}, "shortest_distances_of_other_pairs_Å": {"Er–Bi": 3.94}, "lowest_mixture_of_other_formulas": [{"formula": "BiCl3", "space_group": "Cmc2_1", "share_of_atoms": 0.5, "formation_energy_eV_per_atom": -1.23, "structure_is_from": "our own calculations"}, {"formula": "ErCl3", "space_group": "Cmcm", "share_of_atoms": 0.5, "formation_energy_eV_per_atom": -2.692, "structure_is_by_analogy": true}], "energy_above_that_mixture_meV_per_atom": 18}, "notes_on_the_results": {"notes": ["DFT reaches this structure both by itself and after a learned potential has taken the relaxation's first steps. No distortion of lower symmetry was looked for, except any that an order of spins or orbitals brings, so the crystal may be unstable against one.", "The strongest bonds, judged by their lengths, form layers, and the shortest contact between those is Cl–Cl at 3.64 Å.", "The formation energy is relative to hcp Er (with weak ferromagnetic 5d moments in r²SCAN+rVV10; another order or stacking of that metal may lie slightly lower), rhombohedral Bi and Cl₂ molecules.", "The ErCl₃ in the mixture lies 12 meV per atom below a measured form, which is in space group C2/m (COD 6000034).", "Formation energies here have false steps from one lanthanide to the next. The energy above the hull mostly cancels these steps. These calculations overstate the lanthanides' contraction. In our r²SCAN tests against measured cells, insulators' volumes were typically 2% too large with Pr or Nd and 1 to 2% too small with Dy to Tm, against 0.5% too large with Y, La or Lu.", "No moments survive from a start with parallel spins.", "The band gap is indirect, from a point near k = (0.23, 0.07, 0.26) to a point near k = (0.04, 0, 0.21). At their nearest, the two edges' k-points lie 0.21 Å⁻¹ apart. The least direct gap lies at a point near k = (0.18, 0.02, 0.24). Here k is in the reciprocal axes of the conventional cell.", "The earlier builds can't add it with PAW files that hold 4f electrons in the core. The two runs' gaps are 3.30 eV with the coupling and 4.46 eV without it, and the gap that is given adds that change to the ground state's own."]}, "run_times": {"relaxation_and_ground_state": ["The learned potential PET-OMat, first guess at the structure, which DFT may not use (8 atoms): 17 s on 4 vCPUs (AMD EPYC).", "Our DFT code, r²SCAN+rVV10 single point, 2 runs (8 atoms, spin-polarised): 13 s (36 k-points) and 25 s (32 k-points) on 4 vCPUs (Intel Xeon).", "Our DFT code, r²SCAN+rVV10 relaxation, 3 runs (8 atoms): from 11 s (32 k-points, 8 steps) to 11 s (3×3×3 k-mesh, 4 steps) on 4 vCPUs, summing to 33 s.", "Our DFT code, r²SCAN+rVV10 relaxation (8 atoms, 3×3×3 k-mesh, 5 steps): 4 s on one H100 GPU.", "Our DFT code, r²SCAN+rVV10 relaxation (8 atoms, 180 k-points, 2 steps): 9 s on 16 vCPUs (AMD EPYC).", "Our DFT code, r²SCAN+rVV10 single point with band energies, 3 runs (8 atoms, 36 k-points): from 9 s (bands at 28 k-points) to 12 s (bands at 99 k-points) on 4 vCPUs (AMD EPYC), summing to 31 s.", "Our DFT code, r²SCAN+rVV10 single point with band energies (8 atoms, 24 k-points, bands at 13 k-points): 13 s on 4 vCPUs (Intel Xeon).", "Our DFT code, r²SCAN+rVV10+SOC single point with band energies (8 atoms, 24 k-points, bands at 13 k-points, with a search for the band edges over many further k-points): 4.0 min on 4 vCPUs (Intel Xeon).", "Together these used 27 vCPU-minutes and 4 s of an H100."]}}